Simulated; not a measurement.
{"material": "amorphous Zn₄₉Ga₂₅Zr₂₀In₆ oxide", "family": "amorphous oxide semiconductors", "design": {"base": "Zn", "second": "In", "second_percent": 6, "third": "Ga", "third_percent": 25, "fourth": "Zr", "fourth_percent": 20}, "nominal_atomic_percent": {"Ga": 10.62, "In": 2.55, "O": 57.54, "Zn": 20.81, "Zr": 8.49}, "method": "One cell of this glass, which learned potentials quenched from the melt and DFT then relaxed. One cell's values scatter about the glass's. Springs kept the hot anions from pairing. So fast a quench leaves more disorder than a real glass has, and the composition may really crystallise or unmix. VASP then calculated the cells in r²SCAN+rVV10 at one k-point, without spin. A cell counts as relaxed if no force is over 0.15 eV/Å. A learned potential proposes how the ions follow a strain or a field, and directions in which it slides are pinned. That can leave one cell's modulus a fifth too high. The moduli are Voigt's averages, an upper bound. Neighbours are counted within 1.32 times the cation's usual distance to its three nearest anions, and their means are over the cations. The mean bond length averages each kind of bond's median. The formation energy is from the elements' crystals and molecules, whose runs had their own cutoff and k-meshes, with no correction. The electrons' responses are plain r²SCAN's. The spectrum is of independent electrons on a finer mesh, with the empty bands raised by HSE06's shift. Tauc's line is fitted where α is 30,000 to 200,000 per cm, and no gap is given where it ends well below the cells' lowest transitions. The index is at 633 nm, from ε∞ in a finite field, with that spectrum's dispersion.", "check_against_measurements": {"summary": "Against measurements on dense films and bulk glasses of oxides and oxynitrides, this method's mean error, and its root-mean-square error in a change, were: density 1% low and 5% (45 cases); Young's modulus 18% low and 21% (29 cases); index 1% high and 3% (34 cases); dielectric constant κ 3% low and 37% (76 cases); Tauc gap 13% low and 23% (31 cases, and 1 with no value). Over amorphous materials of all sorts, they were 1% high and 2% for 50 bond lengths, and 1% high and 13% for 53 coordination numbers. No formation energy or thermal conductivity was compared.", "properties": {"density": {"bar": "met", "least_change_taken_as_resolved": "12%"}, "Young's modulus": {"bar": "missed, with an error in a change of 21% (23% among films), against a bar of 11% and 64% for predicting no change", "least_change_taken_as_resolved": "26%"}, "refractive index": {"bar": "missed, with an error in a change of 4.1% among films, against a bar of 3.5% and 19% for predicting no change", "least_change_taken_as_resolved": "7%"}, "dielectric constant κ": {"bar": "missed, with an error in a change of 37% (45% among films), against a bar of 15% and 90% for predicting no change", "least_change_taken_as_resolved": "57%"}, "mean bond length": {"bar": "missed, with an error in a change of 2.7% among films, against a bar of 2% and 22% for predicting no change", "least_change_taken_as_resolved": "4%"}, "mean coordination number": {"bar": "missed, with an error in a change of 13% (15% among films), against a bar of 10% and 69% for predicting no change", "least_change_taken_as_resolved": "17%"}}}, "atoms_in_the_cell": {"Ga": 11, "In": 3, "O": 58, "Zn": 21, "Zr": 8}, "density_g_per_cm3": 5.614, "youngs_modulus_gpa": 106.982, "mean_coordination": 4.907, "mean_bond_length_angstrom": 2.016, "formation_energy_ev_per_atom": -2.2, "bulk_modulus_gpa": 115.312, "shear_modulus_gpa": 39.759, "failures": [], "structure_from_the_learned_potential": {"cubic_cell_side_angstrom": 10.737, "positions_angstrom": {"Ga": [[2.378, 0.985, 4.54], [9.461, 4.794, 1.62], [8.263, 7.574, 0.751], [5.785, 9.108, 1.479], [6.765, 7.468, 4.219], [7.027, 4.254, 3.691], [1.618, 3.375, 2.283], [0.574, 0.362, 2.004], [6.07, 2.052, 10.476], [10.587, 6.184, 7.399], [2.831, 9.201, 0.319]], "In": [[4.013, 6.429, 2.331], [9.949, 9.874, 4.504], [9.396, 1.828, 10.484]], "O": [[5.878, 4.861, 2.353], [0.641, 3.939, 3.82], [7.369, 5.768, 4.725], [3.664, 9.763, 6.971], [7.421, 9.209, 0.639], [2.924, 4.707, 2.894], [8.271, 3.034, 5.35], [1.92, 3.202, 0.422], [4.646, 2.439, 0.868], [8.859, 10.727, 6.138], [0.994, 9.233, 5.497], [1.771, 9.166, 9.607], [0.833, 4.876, 8.333], [5.679, 3.06, 4.287], [2.418, 7.808, 1.504], [8.398, 8.357, 4.537], [9.979, 7.992, 0.168], [6.356, 3.775, 9.809], [8.694, 5.621, 7.878], [2.937, 2.132, 3.141], [3.332, 7.499, 8.241], [5.59, 6.159, 8.139], [0.041, 2.199, 2.003], [5.376, 2.708, 7.079], [0.464, 5.372, 1.229], [7.562, 1.538, 0.663], [10.584, 7.895, 8.086], [4.285, 5.713, 0.33], [3.259, 10.215, 3.893], [0.197, 9.363, 2.597], [1.584, 6.791, 6.476], [0.511, 10.478, 7.837], [8.916, 6.546, 2.175], [8.877, 10.621, 9.083], [2.668, 4.32, 6.074], [10.219, 5.535, 5.668], [6.781, 8.713, 8.064], [0.405, 2.261, 9.01], [5.819, 7.65, 2.623], [3.025, 1.679, 6.103], [9.357, 3.975, 10.696], [5.658, 10.666, 2.431], [8.653, 3.772, 2.903], [7.387, 6.426, 10.415], [2.419, 0.12, 1.108], [5.696, 0.667, 9.29], [8.882, 0.775, 3.477], [10.728, 0.26, 0.2], [3.348, 4.106, 8.651], [0.176, 2.38, 6.248], [8.51, 2.395, 8.472], [3.184, 6.975, 4.2], [5.93, 0.29, 6.045], [0.64, 0.827, 4.04], [4.609, 8.768, 0.098], [2.926, 1.49, 8.7], [0.513, 6.942, 3.655], [5.786, 8.33, 5.49]], "Zn": [[9.406, 6.694, 4.308], [7.334, 9.566, 6.376], [7.439, 0.664, 2.346], [4.207, 3.295, 5.552], [4.525, 7.04, 9.702], [4.748, 9.878, 4.981], [5.287, 4.274, 8.181], [4.987, 7.903, 7.215], [4.507, 3.415, 2.665], [2.698, 5.735, 7.797], [0.577, 4.313, 10.172], [6.217, 5.141, 0.494], [6.761, 1.972, 5.759], [8.492, 4.715, 6.192], [7.371, 6.913, 8.485], [3.977, 0.822, 2.049], [2.128, 8.593, 4.082], [7.074, 10.015, 9.5], [1.772, 1.341, 10.278], [8.197, 4.187, 9.106], [3.611, 3.904, 10.578]], "Zr": [[1.797, 2.897, 7.581], [4.469, 0.805, 7.621], [1.703, 5.569, 4.719], [10.451, 9.423, 9.471], [1.781, 8.796, 7.322], [0.458, 7.393, 1.728], [9.963, 2.474, 4.138], [9.772, 1.171, 7.485]]}}, "structure_relaxed_by_dft": {"cubic_cell_side_angstrom": 10.7, "positions_angstrom": {"Ga": [[2.37, 0.923, 4.535], [9.45, 4.748, 1.666], [8.232, 7.576, 0.798], [5.767, 9.064, 1.501], [6.747, 7.414, 4.243], [6.953, 4.262, 3.63], [1.584, 3.379, 2.25], [0.542, 0.357, 1.986], [6.048, 2.067, 10.411], [10.54, 6.17, 7.36], [2.822, 9.154, 0.312]], "In": [[4.008, 6.388, 2.315], [9.934, 9.808, 4.492], [9.372, 1.858, 10.493]], "O": [[5.812, 4.85, 2.307], [0.625, 3.915, 3.81], [7.281, 5.698, 4.766], [3.637, 9.712, 7.035], [7.443, 9.27, 0.751], [2.897, 4.688, 2.886], [8.368, 2.905, 5.514], [1.914, 3.172, 0.402], [4.626, 2.401, 0.871], [8.861, 10.634, 6.138], [1.06, 9.268, 5.473], [1.71, 9.063, 9.606], [0.826, 4.866, 8.299], [5.682, 3.024, 4.255], [2.44, 7.789, 1.543], [8.393, 8.289, 4.518], [9.939, 7.906, 0.147], [6.311, 3.799, 9.763], [8.651, 5.618, 7.846], [2.908, 2.112, 3.131], [3.295, 7.475, 8.243], [5.568, 6.176, 8.025], [10.676, 2.213, 1.955], [5.374, 2.715, 7.04], [0.494, 5.327, 1.269], [7.519, 1.555, 0.677], [10.475, 7.892, 8.013], [4.238, 5.718, 0.305], [3.28, 10.155, 3.852], [0.07, 9.314, 2.528], [1.571, 6.781, 6.442], [0.501, 10.46, 7.854], [8.888, 6.507, 2.203], [8.81, 10.591, 9.05], [2.651, 4.282, 6.058], [10.178, 5.487, 5.631], [6.712, 8.713, 8.048], [0.372, 2.28, 8.974], [5.822, 7.593, 2.616], [3.041, 1.65, 6.074], [9.29, 4.01, 10.674], [5.638, 10.583, 2.57], [8.61, 3.754, 2.971], [7.239, 6.553, 10.386], [2.395, 0.109, 1.093], [5.657, 0.666, 9.257], [8.837, 0.756, 3.508], [10.682, 0.259, 0.174], [3.347, 4.085, 8.611], [0.238, 2.305, 6.209], [8.443, 2.382, 8.504], [3.257, 6.876, 4.228], [5.904, 0.308, 5.977], [0.643, 0.804, 3.962], [4.621, 8.778, 0.088], [2.916, 1.474, 8.658], [0.575, 6.952, 3.656], [5.762, 8.385, 5.424]], "Zn": [[9.418, 6.656, 4.277], [7.304, 9.542, 6.368], [7.468, 0.588, 2.297], [4.199, 3.272, 5.52], [4.566, 7.027, 9.635], [5.033, 10.002, 4.56], [5.27, 4.298, 8.097], [4.901, 7.97, 7.135], [4.456, 3.375, 2.651], [2.683, 5.716, 7.781], [0.564, 4.311, 10.134], [6.183, 5.161, 0.461], [6.752, 1.987, 5.747], [8.442, 4.687, 6.158], [7.34, 6.925, 8.417], [3.947, 0.813, 2.025], [2.268, 8.507, 4.196], [7.024, 9.989, 9.503], [1.753, 1.314, 10.219], [8.159, 4.191, 9.061], [3.593, 3.898, 10.527]], "Zr": [[1.8, 2.865, 7.551], [4.461, 0.771, 7.561], [1.71, 5.519, 4.703], [10.358, 9.38, 9.434], [1.766, 8.779, 7.334], [0.479, 7.387, 1.727], [9.933, 2.437, 4.163], [9.7, 1.194, 7.464]]}}, "run_times": ["melt and quench on the learned potential PET-MAD-S 1.6 (with VASP's single points, to correct its pressure), 6 runs (97 to 101 atoms): 1,856 to 3,641 s each on 16 vCPUs (AMD EPYC, Intel Xeon).", "r²SCAN+rVV10 relaxation in VASP, 6 runs (97 to 101 atoms): 515 to 3,466 s each on 16 vCPUs (AMD EPYC, Intel Xeon).", "r²SCAN response to a field in VASP, 4 runs (99 to 101 atoms): 1,256 to 2,846 s each on 16 vCPUs (AMD EPYC, Intel Xeon).", "r²SCAN+rVV10 force constants in VASP, 4 runs (99 to 101 atoms): 1,312 to 2,211 s each on 16 vCPUs (AMD EPYC, Intel Xeon).", "r²SCAN+rVV10 elastic constants in VASP, 6 runs (97 to 101 atoms): 2,069 to 4,597 s each on 16 vCPUs (AMD EPYC, Intel Xeon).", "HSE06 levels in VASP, 4 runs (99 to 101 atoms): 214 to 320 s each on 16 vCPUs (AMD EPYC, Intel Xeon).", "r²SCAN optical spectrum in VASP, 4 runs (99 to 101 atoms): 1,417 to 2,806 s each on 16 vCPUs (AMD EPYC, Intel Xeon)."]}